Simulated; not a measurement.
{"formula": "Pt3CuZn", "space_group": "C2/c", "property": "optical response and colour of a metal", "method": {"name": "r²SCAN", "program": "dft", "known_error": "In our tests on 21 metals, its reflectance near 633 nm missed the measured one by 4 percentage points in the median, but by 19 to 28 in copper, TiN and AuAl₂, and in an earlier test by 38 in VN."}, "notes": ["The spectrum is that of independent particles, without local fields or spin–orbit coupling. The free electrons' damping isn't calculated, but taken as 0.1 eV. The transitions between bands are smeared by 0.1 eV, and their lifetimes, which would smooth peaks and dips, are left out.", "A reflectance is a flat surface's at normal incidence, and the colour is that of its mirror reflection in daylight. They and ε are means over polarisations. The film is free-standing and has that mean ε, and the sunlight is AM1.5G. The sphere is far smaller than the wavelength, and a value for a range is a mean over photon energy.", "r²SCAN puts the filled d bands of Cu too high, so any transitions from them begin too low, in a true metal by some tenths of an eV.", "The lowest plasmon is taken as the first energy at which ε₁ rises through zero with an ε₂ under 2, or under 5 if that zero is sharp."], "values": {"unscreened_plasma_energy_of_free_electrons_eV": 5.51, "least_unscreened_plasma_energy_over_polarisations_eV": 4.1, "polarisation_of_plasmon_and_onset": "in the direction in which the crystal conducts best", "lowest_plasmon_eV": null, "interband_onset_eV": null, "reflectance_percent": {"450 nm": 59, "550 nm": 62, "633 nm": 63, "650 nm": 64}, "permittivity_at_633_nm": {"ε1": -7.2, "ε2": 22}, "interband_ε2": {"0.5 eV": 69, "0.75 eV": 53, "1 eV": 40, "1.25 eV": 31, "1.5 eV": 27, "2 eV": 21, "3 eV": 12, "5 eV": 5.7}, "plasmonic_quality_−ε1/ε2_at_633_nm": 0.33, "colour_CIELAB": {"L*": 83, "a*": 0, "b*": 3, "C*": 3}, "sunlight_absorbed_by_an_opaque_piece_percent": 33, "daylight_through_a_10_nm_film_percent": 21, "width_of_hyperbolic_range_eV": 0.0, "absorption_of_a_small_sphere_in_water_um2_per_um3": {"400 to 700 nm": 16, "700 to 1350 nm": 4.0}, "mean_interband_ε2_from_800_to_2500_nm": 42}, "structure": {"cell": {"a": 4.585, "b": 14.058, "c": 4.583, "beta": 105.8}, "sites": [["Pt", "4e", 0, 0.0555, 0.25], ["Pt", "4e", 0, 0.2491, 0.25], ["Pt", "4e", 0, 0.4421, 0.25], ["Cu", "4e", 0, 0.8506, 0.25], ["Zn", "4e", 0, 0.6523, 0.25]], "relaxed_in": "r²SCAN", "starting_structure": "a calculated one from the Alexandria database"}, "ground_state": {"method": "r²SCAN", "program": "dft", "energy_above_hull_meV_per_atom": 42, "magnetic_order": "none"}, "notes_on_the_results": {"notes": ["The free electrons' plasma energy is 5.51 eV (6.6 at 50° from a, 5.5 at 34° from c and 4.1 along b). The plasmon is given for light polarised in the direction in which the crystal conducts best. That polarisation's ε₁ first rises through zero at 5.50 eV, but with an ε₂ of 4.8 that is too damped to count as a plasmon. With such a loss a zero counts only if its width is under a fifth of its energy, and this one's width is 4.38 eV. That polarisation has no plasmon up to 24 eV.", "For light polarised in the direction in which the crystal conducts best, the ε₂ of the transitions between bands is already over 1 at 0.3 eV, the lowest energy that is looked at, so no onset is given.", "At 633 nm, depending on the polarisation, the reflectance runs from 60 to 67%, a contrast of 7 points.", "The absorption of a small sphere of it in water has no strong, clear peak between 0.5 and 5 eV, but rises to 75 μm² per μm³ by 5 eV. The sphere's plasmon needs ε₁ near −3.5 and a small ε₂.", "From 6.80 eV to 7.29 eV, ε₁ is negative for one polarisation and positive for another, and that is the widest of several such stretches. But to count as hyperbolic it has to be larger in size than ε₂ in both, and no such range is 0.05 eV wide. Within that stretch it comes nearest at 6.96 eV, where ε is −0.24 + 5.3i along b and 0.50 + 5.0i at 33° from a."]}, "run_times": {"this_property": ["r²SCAN single point with independent-particle optics (10 atoms, 450 k-points, 163 bands, k·p interpolation between the k-points): 69 s on 16 vCPUs (AMD EPYC)."]}}